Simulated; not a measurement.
{"film": "amorphous In–Ga–Zn oxide (In:Ga:Zn = 2:1:1)", "defect": "one added H", "method": "Plane-wave PAW DFT in VASP 6.6.1, with the potentials In_d, Ga_d_GW, Zn, O and H, at 450 eV, in a periodic amorphous cell of about 72 metal atoms, made self-consistent at the one k-point (¼, ¼, ¼). Each run begins with a rough one in PBEsol, which in a charged cell gives a BRMIX warning, as it starts from neutral atoms. Every run is a single point at a structure that r²SCAN relaxed in our DFT code, in a cell that a learned potential had quenched. A defect's structure is a minimum from a search about one site. It needn't be the lowest there, nor its charge the stable one. The cell has one defect for about 100 O, and a uniform background cancels any charge. Its O are matched to the perfect film's by the least movement, which also names any vacant site, and a distance from the defect is from the nearest of that site and its H. r²SCAN and LAK are meta-GGAs, and HSE06 is a screened hybrid. A shift is a core electron's binding energy, as XPS sees it, less its element's mean in the perfect cell. An initial-state shift has no hole, and is that of the depth of r²SCAN's 1s level, for the metals too. A shift with the hole comes from the cost in total energy of taking an electron from one atom's O 1s, In 3d, Ga 2p or Zn 2p shell and out of the cell, while the valence electrons relax, without spin, and the atoms and the other core electrons are held. That cost less the 1s level's depth is set against its mean over eight O, or two atoms of that metal, drawn at random from the perfect cell, and the difference is added to the initial-state shift. A defect's cell is aligned with the perfect one on the levels of the half of the atoms that lie furthest from the defect. The atoms described are any hydroxyl's O, the nearest metal to any H on metal and, where electrons are trapped, the nearby metal or pair of metals whose spheres gain most s electrons in r²SCAN. Beside an H, those must also match the metals that hold the electrons in our DFT code. If that leaves no O or no metal, the most changed one is added, which is that within 4 Å whose 1s level the defect moves most, up or down. In, Ga and Zn count as bonded to O within 2.65, 2.35 and 2.5 Å, and to H within 2.45, 2.2 and 2.25, and H to O within 1.3.", "film's_making": "The film is modelled by 8 cubic, periodic and stoichiometric cells of 171 atoms, with no surface and no hydrogen of their own. A learned potential cooled each from a melt, at 10 K/ps from 1,900 to 700 K, at no pressure. r²SCAN relaxed the cells to zero pressure, though a cube keeps a shear stress of about 1 GPa, and aged them: it put a vacancy (neutral, and +2) or a proton at each O, or a hydride beside each metal atom, relaxed, undid that and relaxed again, and kept any form that was over 0.04 eV lower with no O–O or metal–metal bond. A wider search can still find lower ones. A sputtered or ALD film isn't made so, and its structure may differ.", "known_errors": "An initial-state shift can have the wrong sign beside a defect: in our first 450 or so defects, r²SCAN's hole added 0.4 to 1.0 eV at a hydroxyl, and took 0.3 to 1.0 eV from a metal with trapped electrons, 0.2 ± 0.1 from a hydride's metal and 0.1 ± 0.2 from an O beside a vacancy. Beside a charged defect that was alone, with no free carriers, the shifts would be roughly 0.2 eV higher for each positive charge and lower for each negative one, which can be 100% of them, and that isn't added. The few drawn atoms leave the zero of the shifts with a hole unsure by about 0.04 eV, or 8% of a shift of 0.5 eV. In five defects' cells, a cutoff of 600 eV or four k-points moved r²SCAN's shifts by at most 0.01 eV, or 2% of their mean size. Between gases, such shifts were within about 5% of those of PySCF with all electrons, though each metal had only two or three gases. No larger cell was tried, and no second code has repeated a film.", "lab_check": "Against hydroxyls' measured O 1s shifts in eight crystalline hydroxides and oxyhydroxides, r²SCAN's were 14% (0.16 eV) off on average, mostly too small, which passes our bar of 25%. LAK's and HSE06's were 12% off. In amorphous InGaZnO₄, ZnGa₂O₄ and ZnAl₂O₄, seven separations of O 1s from a metal's line, less the same in that metal's own oxide, were 92% (0.23 eV) off in r²SCAN, which misses that bar, though the sources themselves scatter by 0.1 to 0.3 eV. The shifts of metal–metal bonds in GaSe and InSe had the right sign and were 33% too small, but are too few for a test. No shift at a vacancy or a hydride was checked.", "series": "XPS shifts: added H atoms in amorphous In–Ga–Zn oxide (In:Ga:Zn = 2:1:1)", "cell": {"name": "cell 6, site 140", "atoms_with_no_defect": "In36 Ga18 Zn18 O99", "side_Å": 13.0, "film's_density_g/cm³": 6.1}, "charge": "−1", "hydrogen_is": "a hydroxyl", "atoms_within_4_Å_of_the_defect_or_described_below,_by_their_numbers_in_this_cell,_xyz_in_Å": "H 171: 0.00 0.00 0.00; O 111: -0.01 -0.02 0.97; O 170: 1.00 -0.46 -1.74; O 162: -2.02 -0.48 -0.91; Zn 69: -2.08 -0.05 1.13; Zn 64: 1.97 0.50 1.26; Ga 40: 1.21 -2.20 -1.19; O 110: 1.78 2.13 0.23; O 140: 0.22 -2.78 0.20; In 13: -0.96 -0.14 -2.78; Ga 39: 1.21 2.22 -1.60; Zn 60: -1.80 -2.42 -0.12; O 156: -0.44 1.80 -2.39; In 35: -0.58 1.77 2.55; O 160: 2.79 -1.19 1.18; In 9: 1.28 -2.39 1.99; O 109: 1.33 0.97 3.08; O 166: -2.63 -1.83 1.58; O 101: -0.29 -1.91 3.27; Ga 37: -3.58 0.47 -1.39; In 12: 2.97 -0.23 -2.64", "about_this_form": ["In r²SCAN this form's highest filled level lies over the conduction edge or within 0.3 eV of it, so in a larger cell the band may take its electrons.", "Its H is bonded as at charge +1, and metals nearby trap the two further electrons. Except in Ga-rich films with no In, such forms nearly always lie over their site's form at +1 in HSE06, even with the Fermi level at the conduction edge."], "atoms": [{"line": "O 1s of atom 111", "is": "a hydroxyl's O", "neighbours_(and_how_many_O_each_metal_has)": "Zn at 2.07 Å (4 O), Zn at 2.07 Å (4 O), In at 2.45 Å (4 O); H at 0.971 Å", "from_the_defect_Å": 0.97, "in_the_perfect_film": "Zn at 1.86 Å (4 O), In at 2.02 Å (5 O), In at 2.12 Å (6 O)", "moved_from_there_Å": 2.1, "initial-state_shift_in_r²SCAN_eV": -0.09, "of_which_the_change_from_the_perfect_film_eV": 0.05, "shift_with_the_hole_eV": {"r²SCAN": 0.3, "LAK": 0.4, "HSE06": 0.24}}, {"line": "In 3d of atom 35", "is": "a metal with a share of the trapped electrons", "neighbours": "O at 2.12, 2.14, 2.16 and 2.45 Å; nearest metal Zn at 2.75 Å", "from_the_defect_Å": 3.15, "in_the_perfect_film": "O at 2.02, 2.11, 2.11, 2.13 and 2.23 Å; nearest metal Ga at 3.00 Å", "moved_from_there_Å": 0.57, "s_electrons_gained_in_r²SCAN": 0.11, "initial-state_shift_in_r²SCAN_eV": 0.29, "of_which_the_change_from_the_perfect_film_eV": 0.32, "shift_with_the_hole_eV": {"r²SCAN": -0.3, "LAK": -0.31, "HSE06": -0.36}}], "other_atoms_within_4_Å": {"columns": "the atom (and its neighbours), its distance from the defect in Å, its initial-state shift in r²SCAN, and the change in that from the perfect film, in eV", "rows": ["O 170 (In2Ga) 2.05 0.10 0.01", "O 162 (InGaZn2) 2.26 -0.05 0.04", "Zn 69 (4 O) 2.37 0.20 0.31", "Zn 64 (4 O, was 3 O) 2.40 -0.33 -0.79", "Ga 40 (4 O) 2.78 -0.02 0.02", "O 110 (Ga2Zn) 2.79 0.29 -0.22", "O 140 (InGaZn) 2.80 -0.22 -0.06", "In 13 (5 O) 2.94 0.08 0.08", "Ga 39 (4 O) 2.99 0.10 -0.03", "Zn 60 (4 O, was 5 O) 3.02 -0.20 0.08", "O 156 (In2Ga) 3.02 0.13 0.05", "O 160 (In2Zn) 3.25 -0.38 -0.27", "In 9 (5 O) 3.36 -0.33 -0.10", "O 109 (In3Zn) 3.49 -0.29 -0.32", "O 166 (GaZn2) 3.57 -0.48 -0.14", "O 101 (In2Ga) 3.79 -0.43 -0.14", "Ga 37 (5 O) 3.87 -0.23 -0.01", "In 12 (6 O) 3.98 -0.25 0.03"]}, "initial-state_shifts_in_r²SCAN_of_the_cell's_98_O_other_than_a_hydroxyl's": {"mean_change_from_the_perfect_film_of_the_9_within_4_Å_eV": -0.12, "greatest_eV": {"here": 0.86, "at_the_same_sites_in_the_perfect_film": 0.85}, "number_over_+0.8_eV": {"here": 1, "at_the_same_sites_in_the_perfect_film": 1}}, "rough_addition_to_the_shifts_beside_the_defect_if_it_were_alone,_with_no_background_or_free_carriers,_as_a_point_charge_in_the_film's_calculated_static_permittivity_eV": -0.19, "mean_seconds_for_one_hole_on_16_vCPUs,_with_the_last_two_starting_from_r²SCAN's_orbitals": {"the start in PBEsol": 300, "r²SCAN": 420, "LAK": 679, "HSE06": 3254}, "run_times": ["r²SCAN ground state, with core levels and field gradients, in VASP, 2 runs (171 to 172 atoms): 591 to 719 s each on 16 vCPUs (AMD EPYC).", "single points with a core hole in r²SCAN, then LAK, then HSE06, in VASP, 2 runs (172 atoms): 3,651 to 5,659 s each on 16 vCPUs (AMD EPYC, Intel Xeon).", "LAK ground state, with core levels and field gradients, in VASP (172 atoms): 729 s on 16 vCPUs (AMD EPYC).", "HSE06 ground state, with core levels and field gradients, in VASP (172 atoms): 3,390 s on 16 vCPUs (Intel Xeon)."]}